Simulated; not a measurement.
{"formula": "V6O5F19", "space_group": "P1", "property": "orbital make-up of the electronic states", "method": {"name": "r²SCAN+U+rVV10 (U = 1 eV on V), with Löwdin's projections of the states", "program": "our DFT code", "known_error": "In our tests on eleven compounds of Cr to Ni, VASP's U, which acts on other orbitals than our DFT code's, gave the d states 1 to 9 points more of the valence edge, in one made the lowest empty state another band's, and moved the d states' centre up by up to 0.4 eV and the anion's p down by up to 0.6 in the five where those were compared, while another choice of orbitals often changes a share by 10 to 60% of itself."}, "notes": ["Our DFT code projects the states on free atoms' orbitals, made orthogonal by Löwdin's method, and our own script averages over energy, so counts and shares are approximate.", "A shell's centre is the mean energy of the middle 80% of its filled states, over all its element's atoms, and its marks are the means around their 10% and 90% points. Its count includes its share of the bonds, so a formally empty shell has one too.", "What a shell has below the lowest energy that is counted, as in the 2s bands of N, O and F, is left out, so its count can be short.", "Energies are from the valence-band top, and states are counted down to −12 eV. A shell may have gaps between its marks, so its centre is a mean and needn't be a level. Weight in a distant band can pull a mark far out, and the centre too.", "The U lowers the filled states of the shell that it acts on and raises the empty ones, so these figures depend on its size.", "The shares of the highest filled and the lowest empty state are means over any states that are degenerate with them. Those within 0.3 eV can differ, since a flatter band nearby can outweigh that state.", "The rest of the states lies in shells that aren't named, such as most elements' outer s, or in no orbital, as between the atoms. Most metals' empty p shells aren't projected on, so their neighbours' counts and shares take in part of that weight.", "The remaining notes are on the crystal's structure and ground state.", "In our tests on five chlorides and bromides, the gap in r²SCAN with a U was up to 1.5 eV too narrow. We have tested no fluoride, whose gap may be several eV too narrow.", "r²SCAN+U+rVV10 can choose the wrong magnetic order, or give one to a crystal that really has none.", "A U can give moments to a compound with one d electron that really has none, as it does the metal SrVO₃, and VO₂, whose ions really pair."], "caution": "The crystal's structure or ground state is in some doubt; see the notes after the results.", "values": {"filled_shells": {"V 3d": {"electrons_per_atom": 2.7, "centre_eV": -4.54, "lower_mark_eV": -5.9, "upper_mark_eV": -2.1}, "O 2p": {"electrons_per_atom": 4.5, "centre_eV": -3.24, "lower_mark_eV": -5.3, "upper_mark_eV": -1.7}, "F 2p": {"electrons_per_atom": 5.4, "centre_eV": -3.71, "lower_mark_eV": -5.6, "upper_mark_eV": -2.3}}, "shares_within_0.3_eV_of_the_valence_band_top_percent": {"V 3d": 74, "F 2p": 22, "O 2p": 2, "the rest": 1}, "shares_within_0.3_eV_of_the_conduction_band_bottom_percent": {"V 3d": 77, "F 2p": 18, "O 2p": 4, "the rest": 2}, "shares_of_the_highest_filled_state_percent": {"V 3d": 73, "F 2p": 23, "O 2p": 2, "the rest": 2}, "shares_of_the_lowest_empty_state_percent": {"V 3d": 75, "O 2p": 14, "F 2p": 9, "the rest": 3}}, "structure": {"cell": {"a": 5.045, "b": 5.376, "c": 13.771, "alpha": 81.21, "beta": 89.9, "gamma": 89.11}, "sites": [["V", "1a", 0, 0, 0], ["V", "1a", 0.0318, 0.4339, 0.3371], ["V", "1a", 0.1481, 0.7258, 0.682], ["V", "1a", 0.5117, 0.4838, 0.0149], ["V", "1a", 0.546, 0.9063, 0.3425], ["V", "1a", 0.645, 0.1947, 0.6653], ["O", "1a", 0.3558, 0.2333, 0.0459], ["O", "1a", 0.388, 0.9, 0.706], ["O", "1a", 0.7611, 0.8447, 0.9691], ["O", "1a", 0.8561, 0.6854, 0.3081], ["O", "1a", 0.8873, 1.0163, 0.6406], ["F", "1a", 0.1748, 0.7339, 0.5563], ["F", "1a", 0.1708, 0.3921, 0.2251], ["F", "1a", 0.1832, 0.0723, 0.8927], ["F", "1a", 0.244, 0.7216, 0.0405], ["F", "1a", 0.281, 0.4142, 0.7085], ["F", "1a", 0.2571, 0.0823, 0.3758], ["F", "1a", 0.3397, 0.5853, 0.3728], ["F", "1a", 0.4493, 0.2324, 0.5601], ["F", "1a", 0.4398, 0.5648, 0.8908], ["F", "1a", 0.4502, 0.9034, 0.2223], ["F", "1a", 0.6745, 0.1768, 0.7915], ["F", "1a", 0.6714, 0.8355, 0.4603], ["F", "1a", 0.6771, 0.5239, 0.1221], ["F", "1a", 0.7773, 0.5006, 0.64], ["F", "1a", 0.7524, 0.2023, 0.3107], ["F", "1a", 0.8373, 0.3288, 0.9748], ["F", "1a", 0.9519, 0.6874, 0.7872], ["F", "1a", 0.9481, 0.3443, 0.4594], ["F", "1a", 0.9448, 0.0072, 0.1242]], "relaxed_in": "r²SCAN+U+rVV10 (U = 1 eV on V)", "starting_structure": "a calculated one from the Materials Project"}, "ground_state": {"method": "r²SCAN+U+rVV10", "program": "our DFT code", "energy_above_hull_meV_per_atom": 27, "magnetic_order": "antiferromagnetic"}, "notes_on_the_results": {"notes": ["The remaining notes are on the crystal's structure and ground state.", "The crystal's relaxation moved far from the starting structure.", "Started from a learned potential's guess instead, DFT relaxes the crystal into another form, with space group P1 and 11.84 Å³ per atom, which is 6 meV per atom lower.", "Another structure of this formula, one from the Materials Project in space group P1 too but with its atoms arranged differently, lies 12 meV per atom below the crystal.", "The electrons with a U may settle in several states, and this is the lowest that a search found in this cell."]}, "run_times": {"this_property": ["Our DFT code, r²SCAN+U+rVV10 single point with density of states (60 atoms, 45 k-points, 264-point k-mesh for the density of states, spin-polarised): 31 min on 16 vCPUs (Intel Xeon)."]}}